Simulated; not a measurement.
{"formula": "Ba2RhSn6", "space_group": "P-3m1", "property": "optical response and colour of a metal", "method": {"name": "r²SCAN", "program": "dft", "known_error": "In our tests on 21 metals, its reflectance near 633 nm missed the measured one by 4 percentage points in the median, but by 19 to 28 in copper, TiN and AuAl₂, and in an earlier test by 38 in VN."}, "notes": ["The spectrum is that of independent particles, without local fields or spin–orbit coupling. The free electrons' damping isn't calculated, but taken as 0.1 eV. The transitions between bands are smeared by 0.1 eV, and their lifetimes, which would smooth peaks and dips, are left out.", "A reflectance is a flat surface's at normal incidence, and the colour is that of its mirror reflection in daylight. They and ε are means over polarisations. The film is free-standing and has that mean ε, and the sunlight is AM1.5G. The sphere is far smaller than the wavelength, and a value for a range is a mean over photon energy.", "The lowest plasmon is taken as the first energy at which ε₁ rises through zero with an ε₂ under 2, or under 5 if that zero is sharp. The strongest peak of energy loss can lie far higher. Over 8 eV ε₁ often grazes zero, so the plasmon can be many eV wide, and another zero could have counted. Its energy hasn't been tested against measurement."], "structure": {"cell": {"a": 6.966, "c": 6.082}, "sites": [["Ba", "2d", "1/3", "2/3", 0.1759], ["Rh", "1a", 0, 0, 0], ["Sn", "6i", 0.1622, 0.8378, 0.6911]], "relaxed_in": "r²SCAN", "starting_structure": "a calculated one from the Alexandria database"}, "values": {"unscreened_plasma_energy_of_free_electrons_eV": 3.2, "least_unscreened_plasma_energy_over_polarisations_eV": 3.13, "polarisation_of_plasmon_and_onset": "none, as they are those of the mean ε", "lowest_plasmon_eV": 12.09, "interband_onset_eV": null, "reflectance_percent": {"450 nm": 53, "550 nm": 58, "633 nm": 57, "650 nm": 57}, "permittivity_at_633_nm": {"ε1": -1.7, "ε2": 22}, "interband_ε2": {"0.5 eV": 71, "0.75 eV": 50, "1 eV": 35, "1.25 eV": 30, "1.5 eV": 24, "2 eV": 21, "3 eV": 15, "5 eV": 7.1}, "plasmonic_quality_−ε1/ε2_at_633_nm": 0.08, "colour_CIELAB": {"L*": 80, "a*": 0, "b*": 3, "C*": 3}, "sunlight_absorbed_by_an_opaque_piece_percent": 40, "daylight_through_a_10_nm_film_percent": 24, "width_of_hyperbolic_range_eV": 0.0, "absorption_of_a_small_sphere_in_water_um2_per_um3": {"400 to 700 nm": 15, "700 to 1350 nm": 5.1}, "mean_interband_ε2_from_800_to_2500_nm": 40}, "ground_state": {"method": "r²SCAN", "program": "dft", "energy_above_hull_meV_per_atom": 56, "magnetic_order": "none"}, "notes_on_the_results": {"notes": ["The free electrons' plasma energy is 3.20 eV (3.2 across c and 3.1 along c). With the transitions between bands, the lowest plasmon lies at 12.09 eV, where the mean ε₁ rises through zero and ε₂, with the free electrons' part, is 0.61.", "The mean ε₂ of the transitions between bands is already over 1 at 0.3 eV, the lowest energy that is looked at, so no onset is given. A clear window, in which it stays under 1 just above the plasmon, is looked for only where the plasmon lies under 5 eV.", "At 633 nm, by axis, ε is −5.9 + 22i across c and 6.7 + 20i along c. Depending on the polarisation, it reflects 61% across c and 50% along c, a contrast of 11 points.", "The absorption of a small sphere of it in water has no strong, clear peak between 0.5 and 5 eV, but rises to 77 μm² per μm³ by 5 eV. The sphere's plasmon needs ε₁ near −3.5 and a small ε₂.", "From 1.07 eV to 2.93 eV, ε₁ is negative for one polarisation and positive for another. But to count as hyperbolic it has to be larger in size than ε₂ in both, and no such range is 0.05 eV wide. Within that stretch it comes nearest at 1.52 eV, where ε is −9.7 + 27i across c and 7.5 + 17i along c."]}, "run_times": {"this_property": ["r²SCAN single point with independent-particle optics (9 atoms, 336 k-points, 147 bands, k·p interpolation between the k-points): 1.8 min on 4 vCPUs (AMD EPYC)."]}}